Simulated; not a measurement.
{"title": "A matched pair for the selective deposition of HfO₂: HfCl₄, with BuCCH as the inhibitor, on Cu(111) and on SiO₂", "precursor": "HfCl₄ [hafnium tetrachloride]", "inhibitor": "BuCCH [1-hexyne]", "co-reactant": "H₂O [water]", "series": ["Selective deposition: HfCl₄ [hafnium tetrachloride], after each inhibitor, on two surfaces. The first is bare Cu(111), and the second is amorphous SiO₂ with 4.1 OH per nm²"], "method": "Plane-wave PAW DFT, on periodic slabs. Learned potentials quenched any glass and proposed the poses and paths, and r²SCAN+rVV10 refined the lowest, so it gives the structures, bond lengths and charges. The other functionals' energies are single points on those structures, with hybrids only where the slab has a gap. A lower pose or path may exist, and only a few sorts of first reaction were searched. On a layer those were up to three sorts at what is left of the surface, and one attack on the inhibitor.", "known_errors": "Such calculations failed our test of whether they predict a measured selectivity. A kinetic rule, which we fixed beforehand, turned their energies into a call of growth on one surface, on the other, or with no selectivity. It was right for 22 of 50 published cases (44%), where always saying “no selectivity” is right for 25. Of the 25 selective cases it got 6 and had 3 backwards, and it called 9 of the other 25 selective. Where all the functionals agreed it was right for 19 of 38. On 24 further cases it got 11, as does that same guess. This tests the slabs, the energies and that rule together, and says nothing of any one energy's accuracy. The simpler comparisons of rates that are given here weren't tested themselves, and neither they nor the methods' agreement should be read as a forecast of whether or where a film grows. Each surface is one small, ideal patch, which is taken to stay as it is. A rate is that of the most reactive site that was found, however scarce, so a face with few such sites can seem as reactive as one with many. Steps, grain boundaries, dirt, later reactions, the precursor's decomposition in the gas and the growth of nuclei are left out, so a ratio of first steps' rates isn't a film's selectivity. This method's transition states missed our check against measurements: r²SCAN+rVV10 put 18 of 19, mostly of small molecules on silicon and metals, lower against the gas than experiments do, and was off by 0.38 eV on average (76% of their mean size, or 3.7 decades in a rate at 250 °C), and rev-vdW-DF2 by 0.30 eV (59%). A second check judged r²SCAN+rVV10's mean errors by pass marks that we fixed beforehand. Its measurements are mostly of small molecules, and its desorptions mostly of weakly bound ones, near 200 K. The 55 free-energy barriers to desorption from metals were 22% off, mostly too high, which passes, but is no better than guessing one value for all (rev-vdW-DF2 was 30% off, mostly too low, and misses). Without Au and Ag r²SCAN+rVV10's error is 32%, which would miss. The 31 on bare oxides and graphite were 18% off, which passes (rev-vdW-DF2 was 29% off, and misses). The 20 prefactors of desorption were 1.5 decades off, mostly too high, which only just passes, but is no better than guessing one value for all. The 16 free-energy barriers to a first reaction on metals were 26% off, mostly too low, which misses (rev-vdW-DF2 was 26% off, mostly too low, and misses). The 14 free-energy barriers to a layer's decomposition on metals were 51% off, mostly too high, which misses, and is no better than guessing one value for all (rev-vdW-DF2 was 50% off, and misses). The worst was four times too high, in a perfect layer that left its fragments no free site, and 3 more layers gave no value. The 10 chances that a precursor reacts at a collision were 4.2 decades off, too high in 8, which misses, and is no better than guessing one value for all (rev-vdW-DF2 was 4.0 decades off, too high in 8, and misses). About half of those references are our estimates from the dose that saturates a face, whereas the calculation is for its best site. The 12 chances that H₂ or CH₄ reacts at a collision with a metal were 1.6 decades off, too high in 12, which passes (rev-vdW-DF2 was 1.0 decades off, too high in 10, and passes). The 43 full layers' densities were 27% off, which misses. On metals the outcome was right for 42 of 43 molecules that react on heating, and 18 of 27 that leave whole, which misses. Another 5 of its slowest cases hadn't ended. No rate was checked for a precursor of Mo, Ru or Hf, on a native oxide, or for any precursor on a layer. The SiO₂ slab isn't in its lowest form. The values here count from the slab as it was prepared, unless they say otherwise.", "definitions": "Energies are electronic ones, in eV, with no zero-point term. A binding energy, a top and a reaction energy count from the surface and the molecule apart, and are negative where they lie lower. A reaction's top is its highest saddle, or what stands in for one, and its products may lie higher still. Its barrier is that top above the whole molecule's bound state, as it's given. No barrier was searched between that state and the gas or a path's start, so the desorption barrier is taken as the binding's size. A reaction's values are those of the site where its path was followed, and its product may lie lower at another. A table of the fastest reaction's rates takes each method's own fastest at each temperature. But on a layer each reaction's way in from the gas was followed too, and gives the top where it's the harder step. A layer's loss counts from the intact layer, with any co-reactant apart. It's that of one of the better-held molecules, so a weaker one may go sooner, and the last ones later. A method that has no value for it is given r²SCAN+rVV10's in the fates. Those and the uptakes are a freshly dosed layer's, before any co-reactant. A star marks what is bound to the surface, and ·H a molecule or ligand that has taken up a hydrogen.", "rates": {"about": "Rates are by transition-state theory, from each named method's energies on r²SCAN+rVV10's structures, with a value for each temperature. The spread is the range of the methods' logarithms. rev-vdW-DF2 and optB88-vdW are close kin, so their agreement shows little. Gases are ideal, with their translation, rigid rotation, symmetry number and spin. Calculated vibrations are r²SCAN+rVV10's harmonic ones, of the whole molecule and of the surface's light atoms that it engages. A small imaginary one counts as real, and any under 50 cm⁻¹ is raised to that. Estimated vibrations come from a rule of ours, which turns a gas's rigid motions into soft vibrations and is fitted to calculated ones, so their prefactors are only typical ones. On 919 calculated states, most of them outside that fit, it misses the free energy's thermal part by 12% on average (about 13-fold in a rate at 280 °C), and by far more with bulky ligands, so it's shifted to match a like calculated state where there is one. Every site is taken to cover 0.2 nm², to match the calculated one, to ignore its neighbours and to trap each molecule that strikes it while it's empty. Desorption follows from that by detailed balance. “At once” marks a constant over kT/h, about 10¹³ s⁻¹, where this theory fails and no spread is given. A reaction's rate is how fast an unreacted site is converted for good, if that were its only reaction. A product can fall back until its by-product leaves, or until a further step uses it up, which is assumed to take a second. Only the time that a site spends unreacted is counted, so a rate can exceed that step's. A layer's group that leaves as a molecule counts as lost only once it's in the gas. An H atom that splits off an arriving molecule on a metal is assumed not to return. The rate includes the wait for a molecule, so it can't exceed the collisions, and methods that all reach that limit may still differ on the barrier. Tunnelling, other conformers and a weakly bound molecule's free gliding are left out, so the spread isn't the whole error. These are single steps on an ideal face, and not rates of growth.", "celsius": [150, 250, 350], "pressures_Pa": {"precursor": 10, "inhibitor": 100, "co-reactant": 100}}, "surfaces": {"Cu(111)": {"is": "bare Cu(111)", "work_function_eV": {"r²SCAN+rVV10": 4.93}}, "SiO₂": {"is": "amorphous SiO₂ with 4.1 OH per nm²", "note": "This is one patch of 1.5 nm² of one glass, whose sites differ from each other and from other patches'. It has strained small rings, and hollows about 5 Å deep.", "slab's_band_edges_from_the_vacuum_eV": {"r²SCAN+rVV10": {"highest_filled": -8.15, "lowest_empty": -1.93}, "HSE06-D3(BJ)": {"highest_filled": -9.09, "lowest_empty": -1.75}}}}, "precursor_on_the_clean_surfaces": {"Cu(111)": {"cell": "0.88 nm², 64 atoms before the gas, 4×4 k-points and 510 eV", "whole_molecule": {"held_by": "4 bonds between its Hf and the face's Cu and 3 bonds between its Cl and the face's Cu", "shortest_distances_Å": {"its Hf to the face's Cu": 2.51, "its Cl to the face's Cu": 2.43}, "its_most_stretched_bond": "Hf–Cl, by 8%", "bader_charge_of_the_bound_molecule_e": -0.3, "binding_energy_eV": {"r²SCAN+rVV10": -1.24, "rev-vdW-DF2": -0.72, "optB88-vdW": -0.78, "spread": "0.52 eV (42%)"}, "vibrations": "calculated", "desorption": {"log10_prefactor_per_second_at_250_C": 16.5, "log10_rate_constant_per_second": {"r²SCAN+rVV10": [3.0, 5.6, 7.4], "rev-vdW-DF2": [9.2, 10.6, 11.6], "optB88-vdW": [8.5, 10.1, 11.1], "spread": [6.2, 5.0, 4.2]}}}, "fastest_reaction_by_r²SCAN+rVV10_at_250_C": {"equation": "HfCl₄ → HfCl₃* + Cl*", "doubts": ["Some of these results are doubtful; see the notes after them."], "sort": "scission of its Hf–Cl bond", "lengths_at_its_top_Å": {"Hf–Cl, parting": 2.95}, "bader_charge_of_the_gas's_atoms_at_its_end_e": -0.21, "barrier_eV": {"r²SCAN+rVV10": 0.13, "rev-vdW-DF2": 0.08, "optB88-vdW": 0.08, "spread": "0.05 eV (38%)"}, "top_eV": {"r²SCAN+rVV10": -1.11, "rev-vdW-DF2": -0.64, "optB88-vdW": -0.7, "spread": "0.47 eV (42%)"}, "reaction_energy_eV": {"r²SCAN+rVV10": -1.19, "rev-vdW-DF2": -0.71, "optB88-vdW": -0.77, "spread": "0.48 eV (40%)"}, "vibrations": "calculated", "log10_prefactor_per_second_at_250_C": 12.8, "notes_on_the_results": {"doubts": ["By r²SCAN+rVV10 at 250 °C its product mostly falls back, so its rate rests on the assumed further step, and would be higher if that is quicker, as when its parts move apart on the metal or one of them desorbs."]}}, "log10_rate_of_the_fastest_reaction_per_site_per_second": {"r²SCAN+rVV10": [0.0, -1.4, -3.1], "rev-vdW-DF2": [-4.6, -6.1, -7.0], "optB88-vdW": [-3.9, -5.5, -6.5], "spread": [4.6, 4.7, 3.9]}}, "SiO₂": {"cell": "1.45 nm², 101 atoms before the gas, 1×1 k-points and 540 eV", "whole_molecule": {"held_by": "2 bonds between its Hf and the face's O and 2 hydrogen bonds between its Cl and the face's H", "shortest_distances_Å": {"its Hf to the face's O": 2.32, "its Cl to the face's H": 2.36}, "its_most_stretched_bond": "Hf–Cl, by 6%", "bader_charge_of_the_bound_molecule_e": -0.04, "binding_energy_eV": {"r²SCAN+rVV10": -1.32, "rev-vdW-DF2": -1.03, "optB88-vdW": -1.28, "HSE06-D3(BJ)": -1.36, "ωB97M-V": -1.44, "spread": "0.41 eV (31%)"}, "vibrations": "calculated", "desorption": {"log10_prefactor_per_second_at_250_C": 17.4, "log10_rate_constant_per_second": {"r²SCAN+rVV10": [3.0, 5.7, 7.6], "rev-vdW-DF2": [6.4, 8.5, 9.9], "optB88-vdW": [3.5, 6.2, 8.0], "HSE06-D3(BJ)": [2.5, 5.4, 7.3], "ωB97M-V": [1.6, 4.6, 6.7], "spread": [4.8, 3.9, 3.2]}}}, "fastest_reaction_by_r²SCAN+rVV10_at_250_C": {"equation": "O–H* + HfCl₄ → O–HfCl₃* + HCl", "sort": "exchange of its Cl with the face's O–H", "lengths_at_its_top_Å": {"O–H, parting": 1.39, "H–Cl, forming": 1.43, "Hf–O, forming": 2.1}, "barrier_eV": {"r²SCAN+rVV10": 0.59, "rev-vdW-DF2": 0.57, "optB88-vdW": 0.59, "HSE06-D3(BJ)": 0.63, "ωB97M-V": 0.72, "spread": "0.15 eV (25%)"}, "top_eV": {"r²SCAN+rVV10": -0.73, "rev-vdW-DF2": -0.47, "optB88-vdW": -0.69, "HSE06-D3(BJ)": -0.73, "ωB97M-V": -0.72, "spread": "0.26 eV (36%)"}, "reaction_energy_with_the_by_product_in_the_gas_eV": {"r²SCAN+rVV10": -0.56, "rev-vdW-DF2": -0.43, "optB88-vdW": -0.59, "HSE06-D3(BJ)": -0.66, "ωB97M-V": -0.67, "spread": "0.24 eV (43%)"}, "desorption_barrier_of_the_by_product_eV": {"r²SCAN+rVV10": 0.5, "rev-vdW-DF2": 0.4, "optB88-vdW": 0.49, "HSE06-D3(BJ)": 0.43, "ωB97M-V": 0.49, "spread": "0.10 eV (20%)"}, "vibrations": "calculated", "log10_prefactor_per_second_at_250_C": 12.5}, "log10_rate_of_the_fastest_reaction_per_site_per_second": {"r²SCAN+rVV10": [4.2, 4.1, 4.0], "rev-vdW-DF2": [4.1, 3.7, 3.1], "optB88-vdW": [4.2, 4.1, 4.0], "HSE06-D3(BJ)": [4.2, 4.1, 4.0], "ωB97M-V": [4.1, 4.1, 4.0], "spread": [0.1, 0.4, 0.9]}}}, "inhibitor_on_the_clean_surfaces": {"Cu(111)": {"cell": "0.88 nm², 64 atoms before the gas, 4×4 k-points and 510 eV", "whole_molecule": {"held_by": "6 bonds between its C and the face's Cu", "shortest_distances_Å": {"its C to the face's Cu": 2.02}, "its_most_stretched_bond": "C–C, by 14%", "bader_charge_of_the_bound_molecule_e": -0.7, "binding_energy_eV": {"r²SCAN+rVV10": -2.04, "rev-vdW-DF2": -1.55, "optB88-vdW": -1.49, "spread": "0.55 eV (27%)"}, "vibrations": "calculated", "desorption": {"log10_prefactor_per_second_at_250_C": 18.9, "log10_rate_constant_per_second": {"r²SCAN+rVV10": [-4.9, -0.3, 2.8], "rev-vdW-DF2": [0.9, 4.4, 6.7], "optB88-vdW": [1.6, 5.0, 7.2], "spread": [6.5, 5.3, 4.4]}}}, "fastest_reaction_by_r²SCAN+rVV10_at_250_C": {"equation": "BuCCH → C₆H₉* + H*, by C–H scission", "doubts": ["Some of these results are doubtful; see the notes after them."], "sort": "scission of its C–H bond", "lengths_at_its_top_Å": {"C–H, parting": 1.55}, "bader_charge_of_the_gas's_atoms_at_its_end_e": -0.81, "barrier_eV": {"r²SCAN+rVV10": 1.6, "rev-vdW-DF2": 1.58, "optB88-vdW": 1.6, "spread": "0.02 eV (1%)"}, "top_eV": {"r²SCAN+rVV10": -0.44, "rev-vdW-DF2": 0.03, "optB88-vdW": 0.11, "spread": "0.55 eV (125%)"}, "vibrations": "calculated", "log10_prefactor_per_second_at_250_C": 14.2, "notes_on_the_results": {"doubts": ["By r²SCAN+rVV10 at 250 °C its H could return within a second, so its rate holds only if that H is carried off."]}}, "log10_rate_of_the_fastest_reaction_per_site_per_second": {"r²SCAN+rVV10": [-3.4, 0.0, 2.3], "rev-vdW-DF2": [-3.1, 0.2, 1.1], "optB88-vdW": [-3.4, -0.2, 0.4], "spread": [0.3, 0.4, 1.9]}}, "SiO₂": {"cell": "1.45 nm², 101 atoms before the gas, 1×1 k-points and 540 eV", "whole_molecule": {"held_by": "no bond or hydrogen bond, going by distances", "shortest_distances_Å": {"its C to the face's H": 2.22}, "bader_charge_of_the_bound_molecule_e": 0.07, "binding_energy_eV": {"r²SCAN+rVV10": -0.96, "rev-vdW-DF2": -0.89, "optB88-vdW": -1.14, "HSE06-D3(BJ)": -1.02, "ωB97M-V": -0.97, "spread": "0.25 eV (26%)"}, "vibrations": "calculated", "desorption": {"log10_prefactor_per_second_at_250_C": 17.2, "log10_rate_constant_per_second": {"r²SCAN+rVV10": [7.2, 9.1, 10.4], "rev-vdW-DF2": [8.0, 9.8, 11.0], "optB88-vdW": [5.0, 7.3, 8.9], "HSE06-D3(BJ)": [6.4, 8.5, 9.9], "ωB97M-V": [7.0, 9.0, 10.3], "spread": [3.0, 2.5, 2.1]}}}, "fastest_reaction_by_r²SCAN+rVV10_at_250_C": {"equation": "O–H* + BuCCH → O–(BuCCH·H)*", "doubts": ["Some of these results are doubtful; see the notes after them."], "sort": "addition of the face's O–H across its C≡C bond", "lengths_at_its_top_Å": {"O–H, parting": 1.58, "H–C, forming": 1.16, "C–O, forming": 2.35}, "bader_charge_of_the_gas's_atoms_at_its_end_e": 0.61, "barrier_eV": {"r²SCAN+rVV10": 1.51, "rev-vdW-DF2": 1.4, "optB88-vdW": 1.45, "HSE06-D3(BJ)": 1.74, "ωB97M-V": 1.86, "spread": "0.46 eV (30%)"}, "top_eV": {"r²SCAN+rVV10": 0.55, "rev-vdW-DF2": 0.51, "optB88-vdW": 0.31, "HSE06-D3(BJ)": 0.72, "ωB97M-V": 0.89, "spread": "0.58 eV (105%)"}, "vibrations": "calculated", "log10_prefactor_per_second_at_250_C": 11.5, "notes_on_the_results": {"doubts": ["Its reaction energy is that of a lower form of the product, to which no way was calculated."]}}, "log10_rate_of_the_fastest_reaction_per_site_per_second": {"r²SCAN+rVV10": [-6.3, -5.2, -4.4], "rev-vdW-DF2": [-5.9, -4.8, -4.1], "optB88-vdW": [-4.1, -2.9, -2.5], "HSE06-D3(BJ)": [-8.4, -6.8, -5.8], "ωB97M-V": [-10.4, -8.5, -7.2], "spread": [6.3, 5.6, 4.7]}, "other_reactions": [{"equation": "BuCCH → C₆H₉* + H*, by C–H scission, opening one of the face's Si–O bonds", "doubts": ["Some of these results are doubtful; see the notes after them."], "r²SCAN+rVV10": {"top_eV": 1.22}, "notes_on_the_results": {"doubts": ["A stretch of its way has no located saddle, and a higher one may lie there.", "Its reaction energy is that of a lower form of the product, to which no way was calculated."]}}, {"equation": "BuCCH → C₆H₁₀(HO)*, with what it took from the face in brackets", "doubts": ["Some of these results are doubtful; see the notes after them."], "r²SCAN+rVV10": {"top_eV": 1.46}, "notes_on_the_results": {"doubts": ["Its reaction energy is that of a lower form of the product, to which no way was calculated."]}}]}}, "inhibitor_layers": {"Cu(111)": {"form": "a layer of C₆H₉ from BuCCH, held by C–Cu bonds (BuCCH → C₆H₉* + ½ H₂)", "molecules_in_the_cell": 9, "molecules_per_nm2": 6.1, "height_Å": 8.3, "bonds_to_the_face": {"C–Cu": {"for_each_molecule": 3.0, "mean_Å": 2.05}}, "share_of_the_face_hidden_from_above": 0.98, "widest_opening_from_above_Å": 0.3, "widest_opening_with_one_missing_Å": 2.9, "energy_of_adding_the_first_eV": {"r²SCAN+rVV10": -1.28, "rev-vdW-DF2": -0.9, "optB88-vdW": -0.93, "spread": "0.38 eV (30%)"}, "loss_by_H₂O": {"equation": "C₆H₉* + H₂O → BuCCH + OH*", "doubts": ["Some of these results are doubtful; see the notes after them."], "top_eV": {"r²SCAN+rVV10": 0.55, "rev-vdW-DF2": 0.73, "optB88-vdW": 0.8, "spread": "0.25 eV (45%)"}, "reaction_energy_with_the_by_product_in_the_gas_eV": {"r²SCAN+rVV10": 1.46, "rev-vdW-DF2": 1.41, "optB88-vdW": 1.59, "spread": "0.18 eV (12%)"}, "vibrations": "calculated", "log10_rate_per_molecule_per_second": {"r²SCAN+rVV10": [-9.1, -5.9, -3.8], "rev-vdW-DF2": [-8.5, -5.8, -4.5], "optB88-vdW": [-10.6, -7.2, -5.2], "spread": [2.1, 1.4, 1.4]}, "notes_on_the_results": {"doubts": ["This is of H₂O's binding. The face has rearranged under the bound molecule, in that 1 of its Cu–C bonds parted. The binding includes that, and no barrier to it was searched for."]}}}, "SiO₂": {"form": "a layer of C₆H₁₁ from BuCCH, held by C–O bonds, in place of some of the face's H (BuCCH + H* → C₆H₁₁*)", "molecules_in_the_cell": 5, "molecules_per_nm2": 3.4, "height_Å": 4.6, "bonds_to_the_face": {"C–O": {"for_each_molecule": 1.0, "mean_Å": 1.38}}, "share_of_the_face_hidden_from_above": 0.9, "widest_opening_from_above_Å": 2.2, "widest_opening_with_one_missing_Å": 3.0, "face's_protons_left_in_the_cell": {"O–H": 1}, "energy_of_adding_the_first_eV": {"r²SCAN+rVV10": -1.94, "rev-vdW-DF2": -1.84, "optB88-vdW": -2.04, "HSE06-D3(BJ)": -2.02, "ωB97M-V": -1.85, "spread": "0.20 eV (10%)"}, "notes_on_the_results": {"doubts": ["By r²SCAN+rVV10 this form wouldn't be taken up in 100 s at 100 Pa and then stay for a second, between 100 and 300 °C, so the layer may not form."]}}}, "precursor_on_a_full_layer": {"Cu(111)": {"note": "These take the layer as given, though r²SCAN+rVV10 doesn't show it to stay at 150 °C.", "cell": "1.48 nm², with 243 atoms in the slab and its layer, 2×2 k-points and a cutoff of 510 eV", "whole_molecule": {"held_by": "no bond or hydrogen bond, going by distances", "shortest_distances_Å": {"its Hf to an inhibitor's H": 2.94}, "height_of_its_Hf_above_the_undisturbed_layer's_highest_heavy_atom_Å": 3.7, "bader_charge_of_the_bound_molecule_e": -0.07, "binding_energy_eV": {"r²SCAN+rVV10": -0.31, "rev-vdW-DF2": -0.28, "optB88-vdW": -0.43, "spread": "0.15 eV (48%)"}, "vibrations": "estimated", "desorption": {"log10_rate_constant_per_second": {"r²SCAN+rVV10": ["at once", "at once", "at once"], "rev-vdW-DF2": ["at once", "at once", "at once"], "optB88-vdW": [12.7, "at once", "at once"]}}}, "reactions": "No attack on the inhibitor was searched, since none of the usual sorts suits it and this precursor. The products of scission of its Hf–Cl bond didn't keep their bonds as DFT relaxed them."}, "SiO₂": "It wasn't calculated, since this layer isn't shown to stay at any of these temperatures, by any of the methods."}, "precursor_on_a_layer_with_one_molecule_missing": {"Cu(111)": {"note": "These take the layer as given, though r²SCAN+rVV10 doesn't show it to stay at 150 °C.", "cell": "1.48 nm², with 228 atoms in the slab and its layer, 2×2 k-points and a cutoff of 510 eV", "whole_molecule": {"held_by": "no bond or hydrogen bond, going by distances", "shortest_distances_Å": {"its Hf to an inhibitor's H": 3.15}, "height_of_its_Hf_above_the_undisturbed_layer's_highest_heavy_atom_Å": 1.7, "bader_charge_of_the_bound_molecule_e": -0.07, "binding_energy_eV": {"r²SCAN+rVV10": -0.55, "rev-vdW-DF2": -0.47, "optB88-vdW": -0.68, "spread": "0.21 eV (38%)"}, "vibrations": "estimated", "desorption": {"log10_prefactor_per_second_at_250_C": 16.5, "log10_rate_constant_per_second": {"r²SCAN+rVV10": [11.3, 12.3, 12.9], "rev-vdW-DF2": [12.2, 13.0, "at once"], "optB88-vdW": [9.7, 11.0, 11.9], "spread": [2.5, 2.0, null]}}}, "reactions": "No attack on the inhibitor was searched, since none of the usual sorts suits it and this precursor. The products of scission of its Hf–Cl bond didn't keep their bonds as DFT relaxed them."}, "SiO₂": "It wasn't calculated, since this layer isn't shown to stay at any of these temperatures, by any of the methods."}, "comparison": {"about": "These are calculated steps on ideal slabs, and no forecast of whether or where a film grows, even where the methods agree. A rule that we built on such steps called 22 of 50 published cases of selective deposition rightly (44%), where always saying “no selectivity” gets 25. What follows comes from the same states as the rates above. The precursor's uptake is how often an empty site gains it for at least a second. Where the bound molecule stays that long, every collision is assumed to count, less any that a calculated saddle before that state turns back. Otherwise it's the collisions times the chance of its likeliest reaction that leaves its central atom there. It has a range where a product can fall back or carry that atom off, or where the whole molecule, if it ignored its neighbours, would fill most sites but leaves within a second, as the further step that uses that state up takes a second or no time. Where r²SCAN+rVV10 has a by-product leave within that second, its calculated exit is the further step, and gives no range. By our own criterion the inhibitor stays where a lone molecule takes the layer's form within 100 s at 100 Pa, and then can't return to the gas within a second. A form that loses an H to a metal, or an acidic one to a bare metallic nitride's N or a metal's adsorbed O (whose hop to the metal is assumed), stays instead unless it's over 0.2 eV uphill in free energy, with that H adsorbed or gone as H₂ at 0.1 Pa, and always where we lack the H's energy. The layer is then taken to be complete, unless heat removes one of its molecules, or takes one over the top of a scission on a metal (other than a β hydrogen's), within a second, which may only thin it, and the precursor then has no rate. Nor has it where a form that wouldn't last crosses such a top, or loses one of two fragments other than H, sooner than it returns to the gas. Otherwise, where no form stays the surface is taken to be clean, though a few molecules may still break there, and where only another form does, whose layer wasn't calculated, the precursor has no rate. A layer is full by our own cut-off on what a further molecule gains, and a missing molecule's site is as it was before the inhibitor came. Further bonds, cross-links and reactions of a molecule's leftover ligands are left out, and only a few sorts of loss were searched. A form that has given off a by-product is assumed not to return, though on a hydroxylated oxide it might, by taking a neighbouring OH's proton.", "the_inhibitor's_fate": {"Cu(111)": {"note": "These leave out its decomposition, which has no calculated rate.", "r²SCAN+rVV10": ["stays in another form", "stays unless it decomposes", "stays unless it decomposes"], "rev-vdW-DF2": ["reacts too slowly to stay", "stays unless it decomposes", "stays unless it decomposes"], "optB88-vdW": ["reacts too slowly to stay", "stays unless it decomposes", "stays unless it decomposes"]}, "SiO₂": {"r²SCAN+rVV10": ["reacts too slowly to stay", "reacts too slowly to stay", "reacts too slowly to stay"], "rev-vdW-DF2": ["reacts too slowly to stay", "reacts too slowly to stay", "reacts too slowly to stay"], "optB88-vdW": ["reacts too slowly to stay", "reacts too slowly to stay", "reacts too slowly to stay"], "HSE06-D3(BJ)": ["reacts too slowly to stay", "reacts too slowly to stay", "reacts too slowly to stay"], "ωB97M-V": ["reacts too slowly to stay", "reacts too slowly to stay", "reacts too slowly to stay"]}}, "log10_of_the_precursor's_uptake_on_Cu(111)_over_that_on_SiO₂": {"without the inhibitor": {"r²SCAN+rVV10": ["-3.0 to 0.0", "-5.5 to 0.0", "-7.1 to 0.0"], "rev-vdW-DF2": ["-8.7 to 0.1", "-9.8 to 0.4", "-10.1 to 0.9"], "optB88-vdW": ["-8.1 to 0.0", "-9.6 to 0.0", "-10.5 to 0.0"], "spread": [5.7, 4.3, 3.4]}}, "at_250_C": {"the inhibitor": "By r²SCAN+rVV10, on Cu(111) the inhibitor stays unless it decomposes, and on SiO₂ it reacts too slowly to stay. On Cu(111) the layer's form lasts only if the H that it loses is carried off. On Cu(111) no rate is given for the layer's loss by heat.", "without the inhibitor": "By r²SCAN+rVV10, on Cu(111) the precursor is taken up by reacting (HfCl₄ → HfCl₃* + Cl*), at about 10^-1 s⁻¹, or at about 10^4 s⁻¹ if that product, which can fall back, is used up at once. On SiO₂ the precursor is taken up by reacting (O–H* + HfCl₄ → O–HfCl₃* + HCl), at about 10^4 s⁻¹. Its calculated uptake is left undecided between the two by all 3 methods."}}, "run_times": {"about": "Measured hours of all the calculations that this pair draws on, most of which other records share. A card is a GPU.", "programs": ["dft", "dft", "PET-MAD-S 1.6.0", "dft-python", "simple-dftd3 1.7"], "r²SCAN+rVV10": {"core_hours": 1261.63}, "rev-vdW-DF2": {"core_hours": 233.17}, "optB88-vdW": {"core_hours": 179.1}, "HSE06-D3(BJ)": {"core_hours": 14.77, "card_hours": 0.06}, "ωB97M-V": {"core_hours": 42.09, "card_hours": 0.11}, "searches, and other runs": {"core_hours": 590.98, "card_hours": 0.26}}}